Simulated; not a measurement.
{"formula": "Mo5As4", "space_group": "I4/m", "property": "relaxed structure and formation energy", "method": {"name": "r²SCAN", "program": "dft", "known_error": "On compounds other than oxides and halides in our tests, it missed measured formation enthalpies by 0.06 eV per atom and volumes by 1.6% on average. Its competing phases and elements may have used any of our builds. Put on one zero, their energies agreed within 0.13 meV per atom in nine of ten, but about one magnetic run in fifty ended in another state."}, "notes": ["A learned potential took the relaxation's first steps, and DFT finished it. No distortion of lower symmetry was looked for, except any that an order of spins or orbitals brings, so the crystal may be unstable against one.", "The hull is built from a list of measured and predicted phases of these elements, in the same method. Most of those were relaxed by a learned potential and then loosely by DFT, which in a few left the potential's cell as it was.", "In our tests the cohesive energies of 22 transition metals missed by 0.4 eV per atom on average, and a compound carries its elements' errors in proportion.", "The states at the Fermi level are averaged over about 0.1 eV.", "A label such as Mo1 counts that element's sites, in the structure's order.", "The formation energy is relative to bcc Mo and black As (not its usual form).", "The relaxed crystal is itself among the listed phases, one from the Materials Project."], "caution": "Some of these results are doubtful; see the notes after them.", "values": {"formation_energy_eV_per_atom": -0.315, "energy_above_hull_meV_per_atom": 0, "cohesive_energy_eV_per_atom": 4.72, "band_gap_eV": 0.0, "states_at_fermi_level_per_eV_per_atom": 0.41, "unenhanced_sommerfeld_coefficient_mJ_per_K2_per_mol_of_atoms": 0.96, "density_g_per_cm3": 8.49, "volume_Å3_per_atom": 16.94, "magnetic_order": "none", "dimensions_of_bonding": 3, "is_polar": false, "nearest_neighbours_Å": {"Mo–As": 2.49, "Mo–Mo": 2.79}, "neighbours": {"Mo1": "10 Mo (8 at 2.79 and 2 at 3.30 Å) and 4 As at 2.79 Å", "Mo2": "5 As (1 at 2.49, 2 at 2.51 and 2 at 2.67 Å) and 8 Mo (2 at 2.79 and 6 at 3.14 to 3.30 Å)", "As": "6 Mo at 2.49 to 2.79 Å"}, "lowest_mixture_of_other_formulas": [{"formula": "MoAs", "space_group": "P-6m2", "share_of_atoms": 0.889, "formation_energy_eV_per_atom": -0.272, "structure_is_by_analogy": true}, {"formula": "Mo", "share_of_atoms": 0.111}], "energy_above_that_mixture_meV_per_atom": -74}, "structure": {"cell": {"a": 9.619, "c": 3.296}, "sites": [["Mo", "2a", 0, 0, 0], ["Mo", "8h", 0.2989, 0.38, 0], ["As", "8h", 0.0579, 0.2847, 0]], "relaxed_in": "r²SCAN", "before_relaxation": {"source": "a calculated one from the Materials Project", "space_group": "I4/m", "cell": {"a": 9.628, "c": 3.294}, "sites": [["Mo", "2a", 0, 0, 0], ["Mo", "8h", 0.2985, 0.3794, 0], ["As", "8h", 0.0574, 0.2847, 0]]}}, "notes_on_the_results": {"notes": ["Through its 4 As, Mo1 shares edges with 8 Mo, and corners with 4 Mo (Mo–As–Mo 123°). Through its 5 As, Mo2 shares edges with 8 Mo, and corners with 9 Mo (Mo–As–Mo 123 to 139°).", "Learned potentials relaxed some other structures of this formula and put them higher, and DFT didn't calculate them, so one may still be lower.", "No lower state came from starting with parallel spins."]}, "run_times": {"relaxation_and_ground_state": ["r²SCAN single point, 5 runs (9 atoms): from 9 s (81 k-points, spin-polarised) to 18 s (625 k-points) on 4 vCPUs (AMD EPYC), summing to 70 s.", "r²SCAN relaxation (9 atoms, 324 k-points, 6 steps): 9 s on 16 vCPUs (AMD EPYC).", "r²SCAN single point with band energies (9 atoms, 324 k-points, bands at 201 k-points): 13 s on 16 vCPUs (AMD EPYC).", "Together these used 11 vCPU-minutes."]}}